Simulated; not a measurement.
{"formula": "RbAsF4", "space_group": "P2_1", "property": "orbital make-up of the electronic states", "method": {"name": "r²SCAN, with Löwdin's projections of the states", "program": "our DFT code", "known_error": "In our tests on 61 crystals, our DFT code and VASP agreed within 0.05 eV on a centre and 1 point on a share nine times in ten, but another choice of orbitals often changes a share by 10 to 60% of itself, and typically moves a centre by 0.1 eV, or by 0.3 for an early metal's d and 0.7 for a metal's p."}, "notes": ["Our DFT code projects the states on free atoms' orbitals, made orthogonal by Löwdin's method, and our own script averages over energy, so counts and shares are approximate.", "A shell's centre is the mean energy of the middle 80% of its filled states, over all its element's atoms, and its marks are the means around their 10% and 90% points. Its count includes its share of the bonds, so a formally empty shell has one too.", "What a shell has below the lowest energy that is counted, as in the 2s bands of N, O and F, is left out, so its count can be short.", "Energies are from the valence-band top, and states are counted down to −12 eV, or −17 for Rb 4p and As 4s. A shell may have gaps between its marks, so its centre is a mean and needn't be a level. Weight in a distant band can pull a mark far out, and the centre too.", "The shares of the highest filled and the lowest empty state are means over any states that are degenerate with them. Those within 0.3 eV can differ, since a flatter band nearby can outweigh that state.", "The rest of the states lies in shells that aren't named, such as most elements' outer s, or in no orbital, as between the atoms. Most metals' empty p shells aren't projected on, so their neighbours' counts and shares take in part of that weight.", "These states are calculated without spin–orbit coupling, which would split Rb 4p.", "The remaining notes are on the crystal's structure and ground state.", "The gap of a halide in r²SCAN is typically 25 to 35% too narrow, by our tests."], "structure": {"cell": {"a": 6.195, "b": 4.695, "c": 8.106, "beta": 111.36}, "sites": [["Rb", "2a", 0.0983, 0, 0.2837], ["As", "2a", 0.4526, 0.007, 0.8067], ["F", "2a", 0.1327, 0.9969, 0.6534], ["F", "2a", 0.2177, 0.4707, 0.0864], ["F", "2a", 0.4478, 0.6343, 0.7717], ["F", "2a", 0.493, 0.5928, 0.3853]], "relaxed_in": "r²SCAN", "starting_structure": "a calculated one from the Alexandria database"}, "values": {"filled_shells": {"Rb 4p": {"electrons_per_atom": 6.0, "centre_eV": -7.75, "lower_mark_eV": -7.8, "upper_mark_eV": -7.6}, "As 4s": {"electrons_per_atom": 1.5, "centre_eV": -6.35, "lower_mark_eV": -9.6, "upper_mark_eV": 0.0}, "As 4p": {"electrons_per_atom": 1.4, "centre_eV": -3.92, "lower_mark_eV": -5.5, "upper_mark_eV": -0.1}, "F 2p": {"electrons_per_atom": 5.6, "centre_eV": -3.08, "lower_mark_eV": -5.7, "upper_mark_eV": -1.5}}, "shares_within_0.3_eV_of_the_valence_band_top_percent": {"F 2p": 56, "As 4s": 25, "As 4p": 16, "the rest": 3}, "shares_within_0.3_eV_of_the_conduction_band_bottom_percent": {"As 4p": 68, "F 2p": 17, "As 4s": 2, "the rest": 13}, "shares_of_the_highest_filled_state_percent": {"F 2p": 56, "As 4s": 27, "As 4p": 16, "the rest": 2}, "shares_of_the_lowest_empty_state_percent": {"As 4p": 66, "F 2p": 17, "As 4s": 2, "the rest": 15}}, "ground_state": {"method": "r²SCAN", "program": "our DFT code", "energy_above_hull_meV_per_atom": 0, "magnetic_order": "none"}, "notes_on_the_results": {"notes": ["The highest energy at which Rb 4p holds most of the states is −7.62 eV, and the next band begins 1.85 eV above that."]}, "run_times": {"this_property": ["Our DFT code, r²SCAN single point with density of states (12 atoms, 120 k-points, 960-point k-mesh for the density of states): 91 s on 16 vCPUs (Intel Xeon)."]}}